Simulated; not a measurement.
{"formula": "TbAsO4", "space_group": "I4_1/amd", "property": "infrared spectrum", "method": {"name": "r²SCAN, from the harmonic vibrations at Γ and the Born charges", "program": "our DFT code", "known_error": "In our tests of r²SCAN on 200 measured infrared and Raman lines of 41 crystals, half of the frequencies were within 1.6% and nine in ten within 7%, soft ones worst, but no intensity was compared with a measurement; none of those tests used our PAW files with 4f in the core."}, "notes": ["By symmetry, the optical modes are 2A1g + 4B1g + B2g + 5Eg, seen in Raman spectra alone; 3A2u + 4Eu, seen in infrared spectra alone; and A1u + A2g + B1u + 2B2u, seen in neither.", "Only a few kinds of bond are examined in naming a mode's motion, so it may also stretch others.", "The lines are at their harmonic, transverse frequencies. Stability away from Γ wasn't calculated. Intensities are areas, averaged over directions and for a mole of the formula as it's written. A relative one has the largest as 100, and is null where symmetry forbids the line. Brackets give the direction of the field that is absorbed. Only the main shares of the kinetic energy are given.", "The remaining notes are on the crystal's structure and ground state.", "Tb is calculated as trivalent, with its 4f electrons held in the core, so their moment and levels are left out. Its PAW file is pslibrary's, regenerated with an added f projector that was set by agreement with VASP.", "Tb's filled 4f level can really lie above the anions' bands, and narrow the gap greatly.", "The gap in r²SCAN is usually too narrow, unless a real 4f level lies inside it."], "caution": "The crystal's structure or ground state is in some doubt; see the notes after the results.", "values": {"infrared_active_lines": 7, "strongest_line_cm-1": 791, "its_intensity_km_per_mol": 1649, "total_intensity_km_per_mol": 3935, "highest_polar_longitudinal_frequency_cm-1": 935, "lines": [{"frequency_cm-1": 91, "symmetry": "B1u", "relative_intensity": null, "raman_active": false, "kinetic_energy": "O 100%", "motion": "turns AsO₄ groups"}, {"frequency_cm-1": 112, "symmetry": "Eg", "relative_intensity": null, "raman_active": true, "kinetic_energy": "Tb 46%, As 33%, O 21%"}, {"frequency_cm-1": 133, "symmetry": "B1g", "relative_intensity": null, "raman_active": true, "kinetic_energy": "Tb 88%"}, {"frequency_cm-1": 158, "symmetry": "Eg", "relative_intensity": null, "raman_active": true, "kinetic_energy": "O 57%, Tb 39%"}, {"frequency_cm-1": 180, "symmetry": "Eu (⊥ c)", "relative_intensity": 20, "raman_active": false, "kinetic_energy": "Tb 44%, O 29%, As 26%"}, {"frequency_cm-1": 198, "symmetry": "A2g", "relative_intensity": null, "raman_active": false, "kinetic_energy": "O 100%", "motion": "turns AsO₄ groups"}, {"frequency_cm-1": 229, "symmetry": "B2g", "relative_intensity": null, "raman_active": true, "kinetic_energy": "O 100%", "motion": "bends AsO₄ groups"}, {"frequency_cm-1": 235, "symmetry": "A2u (∥ c)", "relative_intensity": 24, "raman_active": false, "kinetic_energy": "Tb 45%, O 37%, As 18%", "motion": "stretches Tb–O"}, {"frequency_cm-1": 240, "symmetry": "B1g", "relative_intensity": null, "raman_active": true, "kinetic_energy": "As 52%, O 36%", "motion": "shifts AsO₄ groups"}, {"frequency_cm-1": 244, "symmetry": "Eg", "relative_intensity": null, "raman_active": true, "kinetic_energy": "O 54%, As 32%", "motion": "stretches Tb–O"}, {"frequency_cm-1": 301, "symmetry": "Eu (⊥ c)", "relative_intensity": 0, "raman_active": false, "kinetic_energy": "O 86%", "motion": "turns AsO₄ groups"}, {"frequency_cm-1": 334, "symmetry": "Eu (⊥ c)", "relative_intensity": 29, "raman_active": false, "kinetic_energy": "O 81%, As 19%", "motion": "bends AsO₄ groups"}, {"frequency_cm-1": 337, "symmetry": "A1u", "relative_intensity": null, "raman_active": false, "kinetic_energy": "O 100%", "motion": "bends AsO₄ groups"}, {"frequency_cm-1": 401, "symmetry": "A1g", "relative_intensity": null, "raman_active": true, "kinetic_energy": "O 100%", "motion": "bends AsO₄ groups"}, {"frequency_cm-1": 427, "symmetry": "Eg", "relative_intensity": null, "raman_active": true, "kinetic_energy": "O 86%", "motion": "bends AsO₄ groups"}, {"frequency_cm-1": 444, "symmetry": "A2u (∥ c)", "relative_intensity": 23, "raman_active": false, "kinetic_energy": "O 61%, As 38%", "motion": "bends AsO₄ groups"}, {"frequency_cm-1": 486, "symmetry": "B2u", "relative_intensity": null, "raman_active": false, "kinetic_energy": "O 100%", "motion": "bends AsO₄ groups"}, {"frequency_cm-1": 495, "symmetry": "B1g", "relative_intensity": null, "raman_active": true, "kinetic_energy": "O 77%, As 23%", "motion": "bends AsO₄ groups"}, {"frequency_cm-1": 791, "symmetry": "Eu (⊥ c)", "relative_intensity": 100, "raman_active": false, "kinetic_energy": "O 82%, As 18%", "motion": "stretches As–O antisymmetrically"}, {"frequency_cm-1": 821, "symmetry": "Eg", "relative_intensity": null, "raman_active": true, "kinetic_energy": "O 83%, As 17%", "motion": "stretches As–O antisymmetrically"}, {"frequency_cm-1": 851, "symmetry": "A2u (∥ c)", "relative_intensity": 43, "raman_active": false, "kinetic_energy": "O 81%, As 19%", "motion": "stretches As–O antisymmetrically"}, {"frequency_cm-1": 873, "symmetry": "B1g", "relative_intensity": null, "raman_active": true, "kinetic_energy": "O 84%, As 16%", "motion": "stretches As–O antisymmetrically"}, {"frequency_cm-1": 874, "symmetry": "B2u", "relative_intensity": null, "raman_active": false, "kinetic_energy": "O 100%", "motion": "stretches As–O symmetrically"}, {"frequency_cm-1": 887, "symmetry": "A1g", "relative_intensity": null, "raman_active": true, "kinetic_energy": "O 100%", "motion": "stretches As–O symmetrically"}]}, "structure": {"origin_choice": 2, "cell": {"a": 7.093, "c": 6.308}, "sites": [["Tb", "4a", 0, 0.75, 0.125], ["As", "4b", 0, 0.25, 0.375], ["O", "16h", 0, 0.069, 0.2015]], "relaxed_in": "r²SCAN", "starting_structure": "a measured one from the Crystallography Open Database"}, "measured": ["The measured highest Raman-active phonon that isn't an LO mode is 888 cm⁻¹, the highest Raman-active mode, at room temperature, by Raman scattering, on a single crystal (Barros de Oliveira, thesis, 2012).", "A measured frequency includes anharmonicity, which a harmonic one leaves out, and a mode that the measurement doesn't see can lie higher."], "ground_state": {"method": "r²SCAN", "program": "our DFT code", "energy_above_hull_meV_per_atom": 0, "magnetic_order_without_4f_moments": "none"}, "notes_on_the_results": {"notes": ["The Born charges, as means over directions and each element's atoms, are 4.06 for Tb, 3.63 for As and −1.92 for O. A line's dipole needn't follow from the mean Born charges, since their principal values run from −2.88 to −1.07 for O.", "The remaining notes are on the crystal's structure and ground state.", "Learned potentials relaxed some other structures of this formula and put them higher, and DFT didn't calculate them, so one may still be lower."]}, "run_times": {"this_property": ["Our DFT code, r²SCAN DFPT Γ-point phonons, permittivity and Born charges with their ground state (12 atoms, 4×4×4 k-mesh, 4×4×4 k-mesh for the field's response in a reduced basis, 8×8×8 k-mesh for the sum of the electric susceptibility): 2.4 min on 16 vCPUs (AMD EPYC)."]}}